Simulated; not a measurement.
{"formula": "Li2Cu2TeO6", "space_group": "C2/m", "property": "band gap and magnetic moments under pressure", "method": {"name": "r²SCAN, from cells of slightly less and more volume with the shape and atoms relaxed, at 0 K", "program": "dft", "known_error": "In our tests of r²SCAN on nine mostly stiff crystals without moments, the gap's dE/d ln V was on average 1.0 eV from the measured one and its dE/dP 7 meV per GPa, though a soft crystal's error per GPa can be many times that, and those tests say nothing of a magnet's slopes."}, "notes": ["The slopes leave out spin–orbit coupling, which can change them.", "The remaining notes are on the crystal's structure and ground state.", "r²SCAN can choose the wrong magnetic order, or give one to a crystal that really has none."], "caution": "Some of these results are doubtful; see the notes after them.", "structure": {"cell": {"a": 5.685, "b": 8.59, "c": 5.356, "beta": 115.76}, "sites": [["Li", "4g", 0, 0.1999, 0], ["Cu", "4h", 0, 0.3366, 0.5], ["Te", "2c", 0, 0, 0.5], ["O", "4i", 0.2374, 0, 0.3202], ["O", "8j", 0.1936, 0.1662, 0.7444]], "relaxed_in": "r²SCAN", "starting_structure": "a calculated one from the Materials Project"}, "values": {"gap_slope_with_pressure_meV_per_GPa": 6.2, "gap_slope_with_log_volume_eV": -0.43, "least_direct_gap_slope_with_log_volume_eV": -0.27, "log_moment_slope_with_log_volume": -0.01, "hydrostatic_bulk_modulus_GPa": 69.7}, "ground_state": {"method": "r²SCAN", "program": "dft", "energy_above_hull_meV_per_atom": 16, "band_gap_eV": 1.61, "band_gap_with_spin_orbit_eV": 1.6, "magnetic_order": "antiferromagnetic"}, "notes_on_the_results": {"notes": ["With 2% less and more volume (steps of 0.02 in ln V), and the shape and atoms relaxed, in the same magnetic order, the pressure changes by +1.46 and −1.33 GPa, which is a bulk modulus of 69.7 GPa. Each 1% of volume changes a by 0.35%, b by 0.11% and c by 0.48%, and the angles too.", "The r²SCAN gap changes by +5 meV when squeezed and by −12 meV when stretched, so dE/d ln V is −0.43 eV and dE/dP is 6.2 meV per GPa. The two sides differ, so that slope is rough.", "The least direct gap changes by +4 meV when squeezed and by −7 meV when stretched, so its dE/d ln V is −0.27 eV and its dE/dP is 3.9 meV per GPa.", "The integral of the spin density's size, which is 0.19 μB per atom, changes by +0.01% when squeezed and by −0.03% when stretched, so d ln m/d ln V is −0.01.", "A slope of under 1 eV in the volume is within the method's error, so even its sign is unsure.", "The remaining notes are on the crystal's structure and ground state.", "Without a U, the gap in r²SCAN of a compound with moments on an open d shell can be several times too narrow."]}, "run_times": {"this_property": ["r²SCAN relaxation in a fixed cell, 9 runs (22 atoms, 168 k-points, spin-polarised): from 28 s (1 step) to 97 s (6 steps) on 16 vCPUs (AMD EPYC), summing to 11 min.", "r²SCAN single point with band energies, 3 runs (22 atoms, 168 k-points, bands at 97 k-points, spin-polarised): 38 to 46 s each on 16 vCPUs (AMD EPYC), summing to 2.1 min.", "Together these used 3.4 vCPU-hours."]}}